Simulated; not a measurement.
{"formula": "Ru2Si", "space_group": "C2/m", "property": "surface energy and work function", "of": {"face": "(2 0 -1)", "termination": "RuSi, with Ru at 0.17 Å beneath it as cut"}, "method": {"name": "r²SCAN on a slab", "program": "dft", "known_error": "In our r²SCAN tests, work functions were 0.2 eV too low on average and up to 0.7 (37 faces of 16 crystals), and five elements' mean surface energies within 21% of measurement; compounds' are untested."}, "notes": ["The surface stress is rough: in our test on one face of a metal, it went from 0.8 to 1.9 N/m with the mesh and the thickness.", "The cut breaks 27.3 Ru–Ru (2.77 Å) and 10.9 Ru–Si (2.40 Å) bonds per nm², for the two new faces together.", "The slab is bare and stoichiometric. A learned potential (PET-OMat) chose its cut and starting positions, from which r²SCAN relaxed it. A reconstruction may have been missed, and no other thickness was tried."], "caution": "The crystal's structure or ground state is in some doubt; see the notes after the results.", "structure": {"cell": {"a": 10.109, "b": 2.833, "c": 5.633, "beta": 105.68}, "sites": [["Ru", "4i", 0.0279, 0, 0.2722], ["Ru", "4i", 0.3087, 0, 0.3524], ["Si", "4i", 0.3549, 0, 0.9563]], "relaxed_in": "r²SCAN", "starting_structure": "a calculated one from the Alexandria database", "slab": {"atoms": 24, "thickness_A": 16.9, "surface_cell": {"a": 2.83, "b": 6.63, "gamma": 77.7}}}, "values": {"surface_energy_J_per_m2": 2.1, "work_function_eV": 5.03, "tensile_surface_stress_averaged_over_directions_N_per_m": 4.2, "outer_atoms_move_out_from_slab_middle_A": {"Si": 0.07, "Ru": -0.1}}, "ground_state": {"method": "r²SCAN", "program": "dft", "energy_above_hull_meV_per_atom": 61, "magnetic_order": "none"}, "notes_on_the_results": {"notes": ["The remaining notes are on the crystal's structure and ground state.", "Another structure of this formula, one from the Materials Project in space group Pnma, lies 22 meV per atom below the crystal."]}, "run_times": {"this_property": ["The learned potential PET-OMat, first guess at the structure, which DFT may not use (6 atoms): 12 s on 4 vCPUs (AMD EPYC).", "The learned potential PET-OMat, screening and relaxations of candidate slabs, 3 runs (at most 112 atoms): from 31 s (1 face) to 2.0 min (14 faces) on 16 vCPUs (AMD EPYC), summing to 3.0 min.", "r²SCAN relaxation in a fixed cell, 4 runs (cell with vacuum): from 14 s (18 atoms, 91 k-points, 6 steps) to 80 s (24 atoms, 78 k-points, 6 steps) on 16 vCPUs, summing to 2.4 min.", "r²SCAN single point, 7 runs: from 12 s (6 atoms, 2,800 k-points) to 2.2 min (24 atoms, 180 k-points, cell with vacuum) on 16 vCPUs, summing to 5.4 min.", "Together these used 2.9 vCPU-hours.", "These runs were for 4 cuts of its faces together."]}}